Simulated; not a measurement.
{"material": "amorphous Nb₂O₅ on AlGaAs₂", "family": "amorphous insulators on silicon, germanium and other cubic channels", "design": {"channel": "AlGaAs2", "host": "Nb", "guest": null, "share": 0.4, "nitrogen": 0}, "what": "one periodic stack of amorphous Nb₂O₅ and AlGaAs₂(001), with two interfaces", "formula": "Al24Ga24Nb36As40O102", "method": "A stack is periodic, with two abrupt interfaces on AlGaAs₂(001), and has no native oxide, interlayer, hydrogen or fixed charge. Both of the channel's faces end in Al and Ga. The insulator has just enough extra anions to take the electrons of the faces' cut bonds. The channel is an unstrained, ordered cell of eight atoms, and not a random alloy. The insulator was melted and quenched between the faces by the learned potential PET-MAD, with every mass set to 25 u, under restraints that keep the channel whole, its back bonds free of anions, the anions apart and the film unpolarised. Then r²SCAN relaxed it for up to about eight steps at one k-point, with the channel's inner planes held, and lined up the two sides by the potentials at their atoms. The insulator's edges are medians over 6 cells of the glass alone, which PET-MAD quenched and r²SCAN relaxed. They are from PBE0 with 1/ε∞ of exact exchange, in one snapshot of PET-MAD's zero-point and 300 K vibrations. The channel's edges are HSE06's at r²SCAN's lattice, with the valence edge raised as spin–orbit coupling raises r²SCAN's. The code is our DFT code, but for the channel's lattice and spin–orbit shift and the glass's ε∞, which are VASP's.", "check_against_measurements": {"summary": "This method failed its check, against internal photoemission from one group on 12 channels and photoemission from seven groups on silicon. Between channels, a change in the insulator's conduction edge over the channel's valence edge was 0.68 eV off (root mean square), where 0.5 was allowed and predicting no change gives 0.70. A change of insulator was 0.69 eV off for electrons, against 0.64, and 0.87 for holes, against 0.92. Without silica, both were about twice as far off as predicting no change. Against internal photoemission, the conduction edges of insulators other than silica lay 0.5 eV too low on silicon, on average, and 0.5 eV too high on germanium. Barriers for holes were 0.7 eV too high on average, and Al₂O₃'s and HfO₂'s on silicon 0.9 to 2.3 eV too high. Nine of the alloy channels weren't compared, SiGe among them. The channel's gap, which the barrier for electrons subtracts, is unchecked, as are the density, the permittivity and the bonds.", "properties": {}}, "caveats": ["The potential feels no long-range field, and it sets where the ions near the interface end up, and so the interface's dipole. Melting eight pairs again in r²SCAN moved their mean barriers by up to 0.7 eV, and the standard errors leave that out.", "A stack has a gap if r²SCAN gives it over 0.3 eV at its one k-point. The others are averaged in, and the mean is unsound if they are the majority.", "By our own rule, a cell is partly crystallised if its cations' strongest Bragg peak is over half a perfect crystal's. Glassy ones have 0.15 to 0.4 of it, and some lie between.", "The hybrid's gaps of these glasses can miss those of real films by about 2 eV either way. Silica's is 9.9 eV against a measured 8.9 (Afanas'ev and Stesmans, 2000)."], "this_stack": {"electron_barrier_ev": -0.137, "hole_barrier_ev": 3.67, "r2scan_gap_at_one_k_point_ev": 1.033}, "mean_of_all_stacks": {"electron_barrier_ev": -0.38, "hole_barrier_ev": 3.913, "percent_with_a_gap": 60.0}, "partly_crystallised": false, "strongest_bragg_peak_of_the_cations": 0.238, "mean_atom_of_the_channel_faces": {"bonds_to_insulator_anions": 2.125, "bonds_to_insulator_cations": 0.125, "bonds_along_the_face": 0.0, "share_with_under_four_bonds": 0.125}, "largest_force_left_ev_angstrom": 0.251, "quench_ps": 14.1, "structure_from_learned_potential": {"lattice_angstrom": [[11.347, 0.0, 0.0], [0.0, 11.347, 0.0], [0.0, 0.0, 37.161]], "sites_fractional": [["Al", 0.0294, 0.0285, 0.3872], ["Ga", 0.2172, 0.2214, 0.3665], ["Al", 0.9556, 0.4674, 0.3873], ["Ga", 0.2639, 0.77, 0.384], ["Al", 0.4708, 0.9754, 0.3893], ["Ga", 0.7567, 0.2527, 0.3786], ["Al", 0.5282, 0.5297, 0.3806], ["Ga", 0.729, 0.7413, 0.3653], ["As", 0.1085, 0.384, 0.344], ["As", 0.3828, 0.118, 0.344], ["As", 0.1194, 0.8761, 0.3464], ["As", 0.3705, 0.6235, 0.3456], ["As", 0.6188, 0.3732, 0.3435], ["As", 0.8784, 0.1175, 0.3447], ["As", 0.6023, 0.8868, 0.3403], ["As", 0.8778, 0.6117, 0.3417], ["Al", 0.9943, 0.2473, 0.3053], ["Ga", 0.2475, 0.9942, 0.3064], ["Al", 0.0013, 0.749, 0.3067], ["Ga", 0.2478, 0.501, 0.3065], ["Al", 0.4984, 0.2483, 0.3053], ["Ga", 0.7473, 0.9993, 0.306], ["Al", 0.4916, 0.7467, 0.305], ["Ga", 0.7466, 0.4942, 0.3045], ["As", 0.1246, 0.125, 0.2672], ["As", 0.3754, 0.375, 0.2672], ["As", 0.1246, 0.625, 0.2672], ["As", 0.3754, 0.875, 0.2672], ["As", 0.6246, 0.125, 0.2672], ["As", 0.8754, 0.375, 0.2672], ["As", 0.6246, 0.625, 0.2672], ["As", 0.8754, 0.875, 0.2672], ["Al", 0.0, 0.0, 0.229], ["Ga", 0.25, 0.25, 0.229], ["Al", 0.0, 0.5, 0.229], ["Ga", 0.25, 0.75, 0.229], ["Al", 0.5, 0.0, 0.229], ["Ga", 0.75, 0.25, 0.229], ["Al", 0.5, 0.5, 0.229], ["Ga", 0.75, 0.75, 0.229], ["As", 0.1246, 0.375, 0.1908], ["As", 0.3754, 0.125, 0.1908], ["As", 0.1246, 0.875, 0.1908], ["As", 0.3754, 0.625, 0.1908], ["As", 0.6246, 0.375, 0.1908], ["As", 0.8754, 0.125, 0.1908], ["As", 0.6246, 0.875, 0.1908], ["As", 0.8754, 0.625, 0.1908], ["Al", 0.0, 0.25, 0.1527], ["Ga", 0.25, 0.0, 0.1527], ["Al", 0.0, 0.75, 0.1527], ["Ga", 0.25, 0.5, 0.1527], ["Al", 0.5, 0.25, 0.1527], ["Ga", 0.75, 0.0, 0.1527], ["Al", 0.5, 0.75, 0.1527], ["Ga", 0.75, 0.5, 0.1527], ["As", 0.1246, 0.125, 0.1145], ["As", 0.3754, 0.375, 0.1145], ["As", 0.1246, 0.625, 0.1145], ["As", 0.3754, 0.875, 0.1145], ["As", 0.6246, 0.125, 0.1145], ["As", 0.8754, 0.375, 0.1145], ["As", 0.6246, 0.625, 0.1145], ["As", 0.8754, 0.875, 0.1145], ["Al", 0.0033, 0.002, 0.0754], ["Ga", 0.2445, 0.2543, 0.0742], ["Al", 0.0004, 0.4984, 0.0757], ["Ga", 0.2501, 0.7515, 0.0754], ["Al", 0.4926, 0.0091, 0.0771], ["Ga", 0.7462, 0.2502, 0.0753], ["Al", 0.4963, 0.4979, 0.0763], ["Ga", 0.7493, 0.7523, 0.0773], ["As", 0.104, 0.3698, 0.0307], ["As", 0.3917, 0.1527, 0.0386], ["As", 0.1203, 0.8742, 0.0357], ["As", 0.3825, 0.6279, 0.0388], ["As", 0.6167, 0.3732, 0.0363], ["As", 0.873, 0.1244, 0.0361], ["As", 0.6126, 0.8738, 0.0417], ["As", 0.8913, 0.6419, 0.0417], ["Al", 0.9152, 0.2859, 0.9921], ["Ga", 0.2732, 0.0039, 0.0133], ["Al", 0.9903, 0.751, 0.9866], ["Ga", 0.2269, 0.5257, 0.0045], ["Al", 0.5439, 0.2622, 0.9809], ["Ga", 0.7659, 0.961, 0.0049], ["Al", 0.5294, 0.7423, 0.9938], ["Ga", 0.7442, 0.5269, 0.0121], ["O", 0.732, 0.4972, 0.4657], ["O", 0.6366, 0.6384, 0.3925], ["O", 0.9096, 0.6584, 0.954], ["O", 0.2036, 0.7017, 0.8402], ["O", 0.7581, 0.1174, 0.8089], ["O", 0.8391, 0.4204, 0.9833], ["O", 0.1394, 0.6653, 0.9803], ["O", 0.348, 0.9902, 0.969], ["Nb", 0.0727, 0.6546, 0.4546], ["O", 0.3589, 0.6539, 0.9002], ["O", 0.969, 0.1717, 0.5781], ["Nb", 0.525, 0.6279, 0.8803], ["O", 0.1568, 0.09, 0.6241], ["O", 0.566, 0.112, 0.9685], ["O", 0.3275, 0.4669, 0.6037], ["Nb", 0.367, 0.3859, 0.9221], ["O", 0.3334, 0.1172, 0.564], ["Nb", 0.4825, 0.1452, 0.8643], ["O", 0.7496, 0.9951, 0.4591], ["O", 0.8817, 0.5598, 0.8441], ["O", 0.9634, 0.4163, 0.9122], ["O", 0.2681, 0.03, 0.7611], ["O", 0.0225, 0.5365, 0.423], ["O", 0.1337, 0.2024, 0.8796], ["O", 0.2107, 0.4051, 0.9029], ["Nb", 0.1635, 0.0733, 0.8502], ["O", 0.4074, 0.9144, 0.9002], ["O", 0.4631, 0.1334, 0.4903], ["O", 0.5686, 0.075, 0.9042], ["Nb", 0.6274, 0.6103, 0.4479], ["O", 0.6157, 0.5649, 0.8415], ["Nb", 0.9179, 0.7474, 0.7735], ["O", 0.1355, 0.7086, 0.5035], ["O", 0.7815, 0.1318, 0.8853], ["O", 0.6562, 0.3026, 0.9466], ["O", 0.5344, 0.0468, 0.4257], ["O", 0.9474, 0.7841, 0.8217], ["O", 0.8153, 0.8544, 0.3899], ["O", 0.6198, 0.717, 0.9067], ["O", 0.832, 0.8209, 0.9873], ["O", 0.4906, 0.4731, 0.9022], ["O", 0.8944, 0.1605, 0.6554], ["O", 0.5841, 0.1688, 0.5607], ["O", 0.0308, 0.6298, 0.7824], ["O", 0.3756, 0.8675, 0.3998], ["O", 0.2623, 0.8733, 0.6079], ["O", 0.9561, 0.763, 0.4559], ["O", 0.7096, 0.2046, 0.4246], ["O", 0.0947, 0.7808, 0.6574], ["Nb", 0.7569, 0.5304, 0.8169], ["Nb", 0.2665, 0.6888, 0.9454], ["O", 0.7849, 0.6383, 0.7786], ["O", 0.7526, 0.3643, 0.882], ["Nb", 0.2703, 0.4407, 0.5624], ["O", 0.0405, 0.8844, 0.7612], ["O", 0.3896, 0.755, 0.9689], ["Nb", 0.8976, 0.0746, 0.6979], ["O", 0.5068, 0.0285, 0.8281], ["O", 0.3869, 0.2431, 0.897], ["Nb", 0.8368, 0.816, 0.5908], ["Nb", 0.7243, 0.1422, 0.9324], ["O", 0.4863, 0.9515, 0.5762], ["O", 0.1792, 0.2925, 0.5626], ["Nb", 0.7655, 0.7257, 0.9458], ["O", 0.4014, 0.351, 0.537], ["Nb", 0.1752, 0.9327, 0.6518], ["Nb", 0.0357, 0.6268, 0.5337], ["O", 0.3183, 0.1386, 0.835], ["O", 0.925, 0.7345, 0.7174], ["O", 0.6797, 0.8303, 0.5843], ["O", 0.7235, 0.7464, 0.4483], ["Nb", 0.6206, 0.0993, 0.4654], ["Nb", 0.1038, 0.0287, 0.7618], ["O", 0.9419, 0.2777, 0.8482], ["Nb", 0.3172, 0.803, 0.8685], ["O", 0.8287, 0.9736, 0.5643], ["O", 0.4118, 0.3236, 0.9661], ["Nb", 0.8704, 0.0817, 0.6085], ["O", 0.0957, 0.4756, 0.8424], ["O", 0.3164, 0.5609, 0.5268], ["Nb", 0.841, 0.8766, 0.4376], ["Nb", 0.9396, 0.8107, 0.6745], ["O", 0.8511, 0.7357, 0.6362], ["Nb", 0.0526, 0.6428, 0.8357], ["O", 0.9111, 0.2956, 0.4765], ["O", 0.5499, 0.0031, 0.7596], ["O", 0.3395, 0.8318, 0.5297], ["O", 0.6329, 0.0002, 0.5153], ["O", 0.8198, 0.9354, 0.6857], ["O", 0.4438, 0.2201, 0.7745], ["Nb", 0.0698, 0.3633, 0.878], ["O", 0.5893, 0.246, 0.8488], ["O", 0.2017, 0.7985, 0.911], ["Nb", 0.9999, 0.8428, 0.9059], ["O", 0.1576, 0.0023, 0.5516], ["O", 0.7439, 0.555, 0.9269], ["O", 0.9124, 0.718, 0.5572], ["Nb", 0.4246, 0.683, 0.5234], ["O", 0.5155, 0.5021, 0.4263], ["O", 0.7106, 0.0877, 0.6087], ["O", 0.0747, 0.0912, 0.8082], ["O", 0.0569, 0.9734, 0.8789], ["O", 0.7917, 0.8891, 0.7701], ["O", 0.0349, 0.9684, 0.6859], ["Nb", 0.7799, 0.3318, 0.4572], ["Nb", 0.4164, 0.0773, 0.7856], ["O", 0.2958, 0.522, 0.9564], ["O", 0.7723, 0.0158, 0.9571], ["O", 0.7737, 0.1141, 0.7311], ["O", 0.033, 0.8617, 0.9535], ["O", 0.0198, 0.6941, 0.8846], ["O", 0.6522, 0.6461, 0.9846], ["O", 0.6684, 0.2465, 0.4874], ["Nb", 0.7841, 0.2453, 0.8445], ["O", 0.5213, 0.6654, 0.5579], ["Nb", 0.7107, 0.0264, 0.7698], ["O", 0.9677, 0.977, 0.4263], ["O", 0.0172, 0.1316, 0.7328], ["O", 0.8685, 0.2321, 0.949], ["Nb", 0.7984, 0.4072, 0.9285], ["O", 0.7582, 0.3701, 0.8066], ["Nb", 0.4495, 0.1982, 0.5359], ["O", 0.9386, 0.9328, 0.6201], ["O", 0.5838, 0.8569, 0.9605], ["O", 0.4542, 0.7417, 0.8469], ["Nb", 0.4841, 0.9736, 0.9426], ["Nb", 0.6443, 0.9993, 0.564], ["O", 0.1913, 0.7104, 0.4256], ["O", 0.1312, 0.1349, 0.3954], ["O", 0.8461, 0.3719, 0.4036], ["O", 0.116, 0.5291, 0.5643], ["Nb", 0.136, 0.1416, 0.5771], ["O", 0.5154, 0.6716, 0.4802], ["O", 0.2521, 0.9275, 0.8419], ["O", 0.9856, 0.5452, 0.4954], ["O", 0.2855, 0.9482, 0.6823], ["Nb", 0.3216, 0.939, 0.5669], ["O", 0.8317, 0.8322, 0.9101]]}, "structure_after_r2scan": {"lattice_angstrom": [[11.347, 0.0, 0.0], [0.0, 11.347, 0.0], [0.0, 0.0, 37.161]], "sites_fractional": [["Al", 0.0313, 0.0301, 0.388], ["Ga", 0.2211, 0.222, 0.3679], ["Al", 0.9734, 0.4764, 0.3847], ["Ga", 0.2724, 0.7762, 0.3843], ["Al", 0.4747, 0.9804, 0.3852], ["Ga", 0.7718, 0.2631, 0.3723], ["Al", 0.5354, 0.5317, 0.3816], ["Ga", 0.7363, 0.7432, 0.366], ["As", 0.1184, 0.3842, 0.3432], ["As", 0.3826, 0.1218, 0.3426], ["As", 0.1241, 0.8779, 0.3473], ["As", 0.375, 0.6248, 0.3471], ["As", 0.6223, 0.3783, 0.3428], ["As", 0.8851, 0.1158, 0.3432], ["As", 0.6099, 0.8858, 0.3401], ["As", 0.8827, 0.6163, 0.341], ["Al", 0.9991, 0.2493, 0.3047], ["Ga", 0.2479, 0.996, 0.3059], ["Al", 0.0052, 0.7532, 0.3064], ["Ga", 0.2532, 0.504, 0.3059], ["Al", 0.5008, 0.2511, 0.3047], ["Ga", 0.75, 0.0007, 0.3048], ["Al", 0.494, 0.7476, 0.3052], ["Ga", 0.7503, 0.4986, 0.3038], ["As", 0.1246, 0.125, 0.2672], ["As", 0.3754, 0.375, 0.2672], ["As", 0.1246, 0.625, 0.2672], ["As", 0.3754, 0.875, 0.2672], ["As", 0.6246, 0.125, 0.2672], ["As", 0.8754, 0.375, 0.2672], ["As", 0.6246, 0.625, 0.2672], ["As", 0.8754, 0.875, 0.2672], ["Al", 0.0, 0.0, 0.229], ["Ga", 0.25, 0.25, 0.229], ["Al", 0.0, 0.5, 0.229], ["Ga", 0.25, 0.75, 0.229], ["Al", 0.5, 0.0, 0.229], ["Ga", 0.75, 0.25, 0.229], ["Al", 0.5, 0.5, 0.229], ["Ga", 0.75, 0.75, 0.229], ["As", 0.1246, 0.375, 0.1908], ["As", 0.3754, 0.125, 0.1908], ["As", 0.1246, 0.875, 0.1908], ["As", 0.3754, 0.625, 0.1908], ["As", 0.6246, 0.375, 0.1908], ["As", 0.8754, 0.125, 0.1908], ["As", 0.6246, 0.875, 0.1908], ["As", 0.8754, 0.625, 0.1908], ["Al", 0.0, 0.25, 0.1527], ["Ga", 0.25, 0.0, 0.1527], ["Al", 0.0, 0.75, 0.1527], ["Ga", 0.25, 0.5, 0.1527], ["Al", 0.5, 0.25, 0.1527], ["Ga", 0.75, 0.0, 0.1527], ["Al", 0.5, 0.75, 0.1527], ["Ga", 0.75, 0.5, 0.1527], ["As", 0.1246, 0.125, 0.1145], ["As", 0.3754, 0.375, 0.1145], ["As", 0.1246, 0.625, 0.1145], ["As", 0.3754, 0.875, 0.1145], ["As", 0.6246, 0.125, 0.1145], ["As", 0.8754, 0.375, 0.1145], ["As", 0.6246, 0.625, 0.1145], ["As", 0.8754, 0.875, 0.1145], ["Al", 0.0046, 0.0004, 0.0758], ["Ga", 0.2466, 0.2525, 0.0748], ["Al", 0.0029, 0.4958, 0.0757], ["Ga", 0.2516, 0.7502, 0.0758], ["Al", 0.4943, 0.0073, 0.0772], ["Ga", 0.7488, 0.2483, 0.0763], ["Al", 0.4974, 0.4967, 0.0771], ["Ga", 0.7512, 0.7506, 0.0781], ["As", 0.1077, 0.3668, 0.0299], ["As", 0.3937, 0.151, 0.0384], ["As", 0.1208, 0.8716, 0.0358], ["As", 0.3842, 0.6254, 0.0391], ["As", 0.6187, 0.3714, 0.038], ["As", 0.8747, 0.1226, 0.0367], ["As", 0.6142, 0.8704, 0.0425], ["As", 0.8928, 0.64, 0.0422], ["Al", 0.9224, 0.2826, 0.9937], ["Ga", 0.2719, 0.0029, 0.0134], ["Al", 0.995, 0.745, 0.9882], ["Ga", 0.2311, 0.5241, 0.004], ["Al", 0.5467, 0.2582, 0.9841], ["Ga", 0.7677, 0.9582, 0.0066], ["Al", 0.5284, 0.7414, 0.9953], ["Ga", 0.7445, 0.5247, 0.0134], ["O", 0.7696, 0.494, 0.4594], ["O", 0.6467, 0.6375, 0.3929], ["O", 0.9136, 0.6494, 0.9557], ["O", 0.2257, 0.6859, 0.8437], ["O", 0.7915, 0.1039, 0.8099], ["O", 0.8415, 0.4152, 0.9853], ["O", 0.1418, 0.66, 0.9811], ["O", 0.3411, 0.9932, 0.9678], ["Nb", 0.0841, 0.6574, 0.4549], ["O", 0.3784, 0.6726, 0.9039], ["O", 0.0096, 0.1231, 0.5774], ["Nb", 0.5369, 0.633, 0.8816], ["O", 0.2093, 0.0297, 0.6233], ["O", 0.5599, 0.1084, 0.9704], ["O", 0.3307, 0.4652, 0.6062], ["Nb", 0.3773, 0.3805, 0.9236], ["O", 0.3549, 0.0762, 0.5554], ["Nb", 0.4856, 0.1208, 0.8669], ["O", 0.7451, 0.9914, 0.4618], ["O", 0.8991, 0.5399, 0.846], ["O", 0.9649, 0.413, 0.9147], ["O", 0.3246, 0.9726, 0.762], ["O", 0.0343, 0.5437, 0.422], ["O", 0.114, 0.1853, 0.8844], ["O", 0.2159, 0.3752, 0.9095], ["Nb", 0.1659, 0.0641, 0.8535], ["O", 0.4066, 0.9399, 0.8967], ["O", 0.5109, 0.136, 0.4886], ["O", 0.5839, 0.0644, 0.9059], ["Nb", 0.6517, 0.5995, 0.4478], ["O", 0.6388, 0.5737, 0.8442], ["Nb", 0.9551, 0.7206, 0.7754], ["O", 0.1471, 0.6845, 0.5056], ["O", 0.7965, 0.1156, 0.8861], ["O", 0.6627, 0.293, 0.951], ["O", 0.5465, 0.0624, 0.4182], ["O", 0.9771, 0.7613, 0.8242], ["O", 0.8279, 0.8497, 0.3918], ["O", 0.6285, 0.7211, 0.9096], ["O", 0.836, 0.8193, 0.9874], ["O", 0.489, 0.4792, 0.9012], ["O", 0.9567, 0.1173, 0.654], ["O", 0.598, 0.1398, 0.5668], ["O", 0.0616, 0.6021, 0.7862], ["O", 0.3839, 0.874, 0.4002], ["O", 0.2847, 0.8042, 0.6028], ["O", 0.9685, 0.768, 0.4575], ["O", 0.7338, 0.2093, 0.419], ["O", 0.122, 0.724, 0.6562], ["Nb", 0.7727, 0.5228, 0.8187], ["Nb", 0.2692, 0.6913, 0.9463], ["O", 0.8137, 0.6237, 0.7798], ["O", 0.7514, 0.3385, 0.8874], ["Nb", 0.2847, 0.4136, 0.5658], ["O", 0.0872, 0.852, 0.7646], ["O", 0.3835, 0.7578, 0.973], ["Nb", 0.9705, 0.0402, 0.6976], ["O", 0.4984, 0.0042, 0.8265], ["O", 0.4207, 0.2405, 0.9003], ["Nb", 0.8502, 0.7763, 0.5967], ["Nb", 0.7345, 0.1395, 0.9325], ["O", 0.4938, 0.9279, 0.5875], ["O", 0.2182, 0.255, 0.5748], ["Nb", 0.7718, 0.7211, 0.9475], ["O", 0.4234, 0.3207, 0.5439], ["Nb", 0.2199, 0.8637, 0.649], ["Nb", 0.044, 0.5969, 0.5339], ["O", 0.316, 0.1282, 0.8494], ["O", 0.9655, 0.7043, 0.7202], ["O", 0.6925, 0.8, 0.596], ["O", 0.7329, 0.7448, 0.4495], ["Nb", 0.6436, 0.1167, 0.4548], ["Nb", 0.162, 0.9899, 0.7679], ["O", 0.9442, 0.2782, 0.8502], ["Nb", 0.3276, 0.8101, 0.8692], ["O", 0.8446, 0.931, 0.5696], ["O", 0.4203, 0.3308, 0.9689], ["Nb", 0.9046, 0.043, 0.6081], ["O", 0.1186, 0.4564, 0.8475], ["O", 0.336, 0.5295, 0.5291], ["Nb", 0.8478, 0.876, 0.4391], ["Nb", 0.9753, 0.7733, 0.676], ["O", 0.8701, 0.6987, 0.6426], ["Nb", 0.078, 0.6233, 0.8402], ["O", 0.9559, 0.2934, 0.4696], ["O", 0.6212, 0.9993, 0.7548], ["O", 0.3861, 0.7988, 0.5278], ["O", 0.6416, 0.9508, 0.5282], ["O", 0.8728, 0.9097, 0.6924], ["O", 0.4565, 0.1876, 0.7757], ["Nb", 0.0734, 0.3493, 0.8827], ["O", 0.5987, 0.2089, 0.8474], ["O", 0.2105, 0.8028, 0.9103], ["Nb", 0.0089, 0.8281, 0.9067], ["O", 0.1857, 0.9535, 0.5534], ["O", 0.7429, 0.5486, 0.9278], ["O", 0.9238, 0.6787, 0.562], ["Nb", 0.4562, 0.641, 0.5284], ["O", 0.5305, 0.4988, 0.4273], ["O", 0.7504, 0.0767, 0.6117], ["O", 0.1028, 0.0832, 0.807], ["O", 0.0572, 0.9585, 0.8796], ["O", 0.8491, 0.8768, 0.7721], ["O", 0.0879, 0.9201, 0.6826], ["Nb", 0.8219, 0.331, 0.4523], ["Nb", 0.4734, 0.0386, 0.7783], ["O", 0.302, 0.526, 0.9548], ["O", 0.7681, 0.0131, 0.9587], ["O", 0.8632, 0.1052, 0.733], ["O", 0.0389, 0.8525, 0.9541], ["O", 0.0384, 0.6736, 0.8884], ["O", 0.6533, 0.6471, 0.9853], ["O", 0.7128, 0.2474, 0.4826], ["Nb", 0.7903, 0.2325, 0.8469], ["O", 0.5337, 0.6256, 0.5675], ["Nb", 0.7797, 0.0185, 0.768], ["O", 0.9664, 0.9844, 0.4279], ["O", 0.1019, 0.0799, 0.7306], ["O", 0.8781, 0.2264, 0.9507], ["Nb", 0.8017, 0.403, 0.9316], ["O", 0.7564, 0.3616, 0.811], ["Nb", 0.4776, 0.1724, 0.5366], ["O", 0.9599, 0.8882, 0.6235], ["O", 0.5743, 0.8582, 0.9622], ["O", 0.4669, 0.746, 0.8485], ["Nb", 0.4832, 0.9788, 0.9445], ["Nb", 0.6557, 0.9676, 0.5738], ["O", 0.1992, 0.7204, 0.4271], ["O", 0.1346, 0.135, 0.3965], ["O", 0.8683, 0.3725, 0.3986], ["O", 0.1241, 0.4828, 0.5598], ["Nb", 0.1768, 0.0969, 0.5791], ["O", 0.5628, 0.6266, 0.4898], ["O", 0.2461, 0.9144, 0.8386], ["O", 0.9819, 0.5366, 0.4945], ["O", 0.3365, 0.864, 0.6776], ["Nb", 0.3472, 0.8937, 0.5659], ["O", 0.8418, 0.8208, 0.9102]]}, "definitions": "The barrier for holes is the channel's valence edge less the insulator's, and that for electrons is the insulator's conduction edge less the channel's. By our own rule, the glass's valence edge passes over one filled level for every 20 anions, which in oxides usually puts it 0.2 to 0.7 eV under the highest, and with nitrogen can put it further. Its conduction edge passes over up to as many empty levels that are spread over fewer than ten atoms.", "run_times": ["r²SCAN and HSE06 on the channel's crystal in our DFT code (8 atoms): 41 s on 16 vCPUs (AMD EPYC).", "melt, quench and vibrations of the glass with PET-MAD, 6 runs (98 atoms): 1,696 to 1,790 s each on 4 vCPUs (Intel Xeon).", "r²SCAN relaxation of the glass in our DFT code, 6 runs (98 atoms): 217 to 749 s each on 16 vCPUs (AMD EPYC, Intel Xeon).", "levels of the glass in our DFT code, once with HSE06 and twice with dielectric-dependent PBE0, 6 runs (98 atoms): 242 to 459 s each on 16 vCPUs (AMD EPYC).", "melt and quench of the insulator on the channel with PET-MAD, 10 runs (226 atoms): 502 to 2,036 s each on 16 vCPUs (AMD EPYC, Intel Xeon).", "r²SCAN relaxation of the stack in our DFT code, 10 runs (226 atoms): 325 to 538 s each on 16 vCPUs (AMD EPYC, Intel Xeon)."]}